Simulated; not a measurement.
{"formula": "LiTlHg2Br6", "space_group": "C2/c", "property": "orbital make-up of the electronic states", "method": {"name": "r²SCAN+rVV10, with Löwdin's projections of the states", "program": "our DFT code", "known_error": "In our tests on 61 crystals, our DFT code and VASP agreed within 0.05 eV on a centre and 1 point on a share nine times in ten, but another choice of orbitals often changes a share by 10 to 60% of itself, and typically moves a centre by 0.1 eV, or by 0.3 for an early metal's d and 0.7 for a metal's p."}, "notes": ["Our DFT code projects the states on free atoms' orbitals, made orthogonal by Löwdin's method, and our own script averages over energy, so counts and shares are approximate.", "A shell's centre is the mean energy of the middle 80% of its filled states, over all its element's atoms, and its marks are the means around their 10% and 90% points. Its count includes its share of the bonds, so a formally empty shell has one too.", "Energies are from the valence-band top, and states are counted down to −17 eV. A shell may have gaps between its marks, so its centre is a mean and needn't be a level. Weight in a distant band can pull a mark far out, and the centre too.", "The shares of the highest filled and the lowest empty state are means over any states that are degenerate with them. Those within 0.3 eV can differ, since a flatter band nearby can outweigh that state.", "These states are calculated without spin–orbit coupling, which would split Br 4p, Hg 5d and Tl 6p.", "The remaining notes are on the crystal's structure and ground state.", "Without spin–orbit coupling, the gap in r²SCAN+rVV10 of a halide of Tl or Pb is typically about 10% too narrow."], "caution": "Some of these results are doubtful; see the notes after them.", "structure": {"cell": {"a": 14.362, "b": 12.358, "c": 7.967, "beta": 110.58}, "sites": [["Li", "4e", 0, 0.1831, 0.25], ["Tl", "4e", 0, 0.839, 0.25], ["Hg", "8f", 0.1919, 0.4315, 0.6898], ["Br", "8f", 0.1144, 0.0552, 0.1486], ["Br", "8f", 0.1315, 0.2479, 0.5263], ["Br", "8f", 0.1249, 0.4031, 0.9712]], "relaxed_in": "r²SCAN+rVV10", "starting_structure": "a calculated one from the Alexandria database"}, "values": {"filled_shells": {"Tl 6s": {"electrons_per_atom": 2.0, "centre_eV": -3.36, "lower_mark_eV": -4.9, "upper_mark_eV": -0.3}, "Tl 6p": {"electrons_per_atom": 0.9, "centre_eV": null, "lower_mark_eV": null, "upper_mark_eV": -1.3}, "Hg 5d": {"electrons_per_atom": 10.0, "centre_eV": -6.1, "lower_mark_eV": -6.4, "upper_mark_eV": -4.7}, "Br 4p": {"electrons_per_atom": 5.5, "centre_eV": -1.89, "lower_mark_eV": -4.3, "upper_mark_eV": -0.9}}, "shares_within_0.3_eV_of_the_valence_band_top_percent": {"Br 4p": 73, "Tl 6s": 24, "Hg 5d": 1, "the rest": 1}, "shares_within_0.3_eV_of_the_conduction_band_bottom_percent": {"Br 4p": 34, "Tl 6p": 5, "Tl 6s": 1, "the rest": 60}, "shares_of_the_highest_filled_state_percent": {"Br 4p": 72, "Tl 6s": 26, "Hg 5d": 1, "the rest": 1}, "shares_of_the_lowest_empty_state_percent": {"Br 4p": 33, "Tl 6s": 4, "the rest": 63}}, "ground_state": {"method": "r²SCAN+rVV10", "program": "our DFT code", "energy_above_hull_meV_per_atom": 79, "magnetic_order": "none"}, "notes_on_the_results": {"notes": ["Part of Tl 6p lies far down, among the s bands, which pull its lower mark down to −14.4 eV, and can pull its centre too, which comes out at −4.69 eV, so neither is given as a value.", "The rest of the states lies in shells that aren't named, such as most elements' outer s, or in no orbital, as between the atoms. At the conduction-band bottom it is so large that the named shells are a poor description. Most metals' empty p shells aren't projected on, so their neighbours' counts and shares take in part of that weight.", "The remaining notes are on the crystal's structure and ground state.", "The crystal's relaxation moved far from the starting structure."]}, "run_times": {"this_property": ["Our DFT code, r²SCAN+rVV10 single point with density of states (20 atoms, 36 k-points, 288-point k-mesh for the density of states): 88 s on 16 vCPUs (Intel Xeon)."]}}